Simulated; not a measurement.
{"formula": "CsEuW2O8", "space_group": "C2/c", "property": "effective masses", "method": {"name": "r²SCAN without spin–orbit coupling or phonons, as the bare bands' conductivity masses, averaged over each edge's carriers at 300 K", "program": "The DFT code and BoltzTraP2 26.3.1"}, "notes": ["A carrier's mass is the harmonic mean over directions.", "The distance to the next band is the least at one k-point, among the states within 0.1 eV of the edge.", "The masses are averaged over magnetic domains.", "Spin–orbit coupling on its heavy atoms can change the masses markedly.", "The moments are held in their order, which a real crystal may have lost at 300 K. Another order, even of nearly the same energy, can halve or double a heavy mass.", "Values are capped at 50 mₑ. A heavier mass is only rough, and the interpolation's noise can make it far too light.", "The remaining notes are on the crystal's structure and ground state.", "r²SCAN puts Eu's filled 4f levels too high, which narrows the gap of a compound of divalent Eu or closes it, and its volume can be 5% too small. It also binds trivalent Eu too weakly, by about 0.6 eV for each Eu atom beyond its usual error, in our test against measurement.", "Beside the open 4f shell of trivalent Ce, Eu or Yb, the gap in r²SCAN usually opens at the 4f levels, and was 4 to 8 times too narrow in our tests on five oxides.", "r²SCAN can choose the wrong magnetic order, or give one to a crystal that really has none."], "caution": "Some of these results are doubtful; see the notes after them.", "values": {"electron_mass_mₑ": 33, "electron_masses_by_direction_mₑ": {"at 9° from the normal to the ab plane": 21, "along b": 25, "at 9° from a": "over 50"}, "electron_density_of_states_mass_mₑ": 12, "effective_density_of_conduction_states_at_300_K_per_cm3": 1.1e+21, "distance_to_the_next_conduction_band_of_its_spin_eV": 0.01, "hole_mass_mₑ": 4.6, "hole_masses_by_direction_mₑ": {"at 7° from the normal to the ab plane": 2.6, "along b": 6.2, "at 7° from a": 9.2}, "hole_density_of_states_mass_mₑ": 3.7, "effective_density_of_valence_states_at_300_K_per_cm3": 1.8e+20, "distance_to_the_next_valence_band_of_its_spin_eV": 0.04}, "structure": {"cell": {"a": 10.793, "b": 10.719, "c": 7.663, "beta": 130.19}, "sites": [["Cs", "4e", 0, 0.196, 0.25], ["Eu", "4e", 0, 0.7721, 0.25], ["W", "8f", 0.1916, 0.4974, 0.7272], ["O", "8f", 0.024, 0.3946, 0.9717], ["O", "8f", 0.1355, 0.0773, 0.7029], ["O", "8f", 0.1847, 0.4338, 0.4313], ["O", "8f", 0.2292, 0.1558, 0.1367]], "relaxed_in": "r²SCAN", "starting_structure": "a calculated one from the Materials Project"}, "ground_state": {"method": "r²SCAN", "program": "dft", "energy_above_hull_meV_per_atom": 0, "magnetic_order": "antiferromagnetic"}, "notes_on_the_results": {"notes": ["Electrons: 21.3 mₑ at 9° from the normal to the ab plane, 25.0 along b and 200 at 9° from a, with a harmonic mean of 32.6. Their density-of-states mass, with all bands and valleys, is 12.2 mₑ. At the edge's own wavevector, the next band of its spin lies 0.13 eV higher. Among the states within 0.1 eV of the edge, that vertical distance falls to about 0.01 eV.", "The gap of these bands, 0.48 eV, is well under HSE06's, 2.98, so their edges may be other states than the real ones, or have other shapes.", "The magnetic cell is twice as large as the crystal's primitive cell. That folds the bands, so the next band can be the same one, brought from another wavevector.", "The remaining notes are on the crystal's structure and ground state.", "Learned potentials relaxed some other structures of this formula and put them higher, and DFT didn't calculate them, so one may still be lower.", "Its Eu has a moment of about 6 μB, which marks it as trivalent, or nearly so. The real trivalent ion has no moment in its ground state, since its orbital moment, which is left out here, cancels its spin. r²SCAN also puts its one empty majority-spin 4f level at or just above the Fermi level, which closes any real gap or makes it far too narrow."], "on_the_method": {"known_error": "We have no test on magnets or on bands as narrow as its electrons' and holes', whose masses depend strongly on the functional, and whose real carriers often hop as small polarons."}}, "run_times": {"this_property": ["r²SCAN single point with band energies, 7 runs (48 atoms, 64 k-points, spin-polarised): from 1.9 min to 6.1 min (both of those: bands at 160 k-points) on 16 vCPUs, summing to 28 min.", "BoltzTraP2, band interpolation and Boltzmann transport (48 atoms, 34 bands, 302 irreducible k-points): 6 s on 4 vCPUs (Intel Xeon).", "Together these used 7.6 vCPU-hours."]}}